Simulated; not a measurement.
{"formula": "Cu2Si", "space_group": "I4_1/amd", "property": "optical response and colour of a metal", "method": {"name": "r²SCAN", "program": "dft", "known_error": "In our tests on 21 metals, its reflectance near 633 nm missed the measured one by 4 percentage points in the median, but by 19 to 28 in copper, TiN and AuAl₂, and in an earlier test by 38 in VN."}, "notes": ["The spectrum is that of independent particles, without local fields or spin–orbit coupling. The free electrons' damping isn't calculated, but taken as 0.1 eV. The transitions between bands are smeared by 0.1 eV, and their lifetimes, which would smooth peaks and dips, are left out.", "A reflectance is a flat surface's at normal incidence, and the colour is that of its mirror reflection in daylight. They and ε are means over polarisations. The film is free-standing and has that mean ε, and the sunlight is AM1.5G. The sphere is far smaller than the wavelength, and a value for a range is a mean over photon energy.", "r²SCAN puts the filled d bands of Cu too high, so any transitions from them begin too low, in a true metal by some tenths of an eV.", "The lowest plasmon is taken as the first energy at which ε₁ rises through zero with an ε₂ under 2, or under 5 if that zero is sharp. The strongest peak of energy loss can lie far higher. Over 8 eV ε₁ often grazes zero, so the plasmon can be many eV wide, and another zero could have counted. Its energy hasn't been tested against measurement."], "caution": "The crystal's structure or ground state is in some doubt; see the notes after the results.", "structure": {"origin_choice": 2, "cell": {"a": 3.619, "c": 21.81}, "sites": [["Cu", "8e", 0, 0.25, 0.1244], ["Cu", "8e", 0, 0.25, 0.7905], ["Si", "8e", 0, 0.25, 0.293]], "relaxed_in": "r²SCAN", "starting_structure": "a calculated one from the Alexandria database"}, "values": {"unscreened_plasma_energy_of_free_electrons_eV": 6.62, "least_unscreened_plasma_energy_over_polarisations_eV": 6.09, "polarisation_of_plasmon_and_onset": "across c", "lowest_plasmon_eV": 18.35, "interband_onset_eV": null, "reflectance_percent": {"450 nm": 59, "550 nm": 63, "633 nm": 70, "650 nm": 70}, "permittivity_at_633_nm": {"ε1": -14, "ε2": 19}, "interband_ε2": {"0.5 eV": 84, "0.75 eV": 71, "1 eV": 45, "1.25 eV": 36, "1.5 eV": 26, "2 eV": 18, "3 eV": 12, "5 eV": 7.3}, "plasmonic_quality_−ε1/ε2_at_633_nm": 0.74, "colour_CIELAB": {"L*": 84, "a*": 3, "b*": 5, "C*": 6}, "sunlight_absorbed_by_an_opaque_piece_percent": 28, "daylight_through_a_10_nm_film_percent": 24, "width_of_hyperbolic_range_eV": 0.0, "absorption_of_a_small_sphere_in_water_um2_per_um3": {"400 to 700 nm": 17, "700 to 1350 nm": 3.0}, "mean_interband_ε2_from_800_to_2500_nm": 50}, "ground_state": {"method": "r²SCAN", "program": "dft", "energy_above_hull_meV_per_atom": 105, "magnetic_order": "none"}, "notes_on_the_results": {"notes": ["The free electrons' plasma energy is 6.62 eV (6.9 across c and 6.1 along c). The plasmon is given for light polarised across c, where the crystal conducts best. With the transitions between bands, the lowest plasmon lies at 18.35 eV, where that polarisation's ε₁ rises through zero and ε₂, with the free electrons' part, is 0.56.", "For light polarised across c, the ε₂ of the transitions between bands is already over 1 at 0.3 eV, the lowest energy that is looked at, so no onset is given. A clear window, in which it stays under 1 just above the plasmon, is looked for only where the plasmon lies under 5 eV.", "The absorption of a small sphere of it in water has no strong, clear peak between 0.5 and 5 eV, but rises to 70 μm² per μm³ by 5 eV. The sphere's plasmon needs ε₁ near −3.5 and a small ε₂.", "The remaining notes are on the crystal's structure and ground state.", "Another structure of this formula, one from Alexandria in space group P-62m, lies 8 meV per atom below the crystal."]}, "run_times": {"this_property": ["r²SCAN single point with independent-particle optics (12 atoms, 400 k-points, 100-point k-mesh for the optics, 133 bands, k·p interpolation between the k-points): 80 s on 4 vCPUs (Intel Xeon)."]}}